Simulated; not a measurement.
{"defect": "Al in place of Ga", "passivant": "H", "place": "0.3 Å into the amorphous InGaZnO₄ from interface 1, amorphous InGaZnO₄ under amorphous SiO₂", "stack": "amorphous SiO₂ on amorphous InGaZnO₄", "series": ["H beside Al on the Ga site of amorphous InGaZnO₄ in a stack of amorphous SiO₂ on amorphous InGaZnO₄, by its depth at interface 1, amorphous InGaZnO₄ under amorphous SiO₂"], "model": "The clean cell has 245 atoms and is 11.0 × 11.0 Å in the plane. It repeats 14 Å of amorphous InGaZnO₄ and 12 Å of amorphous SiO₂, with no vacuum. The periodic stack has 14 Å of amorphous InGaZnO₄ and 12 Å of amorphous SiO₂, with two abrupt interfaces and no hydrogen. Both glasses were melted and quenched together, with walls to keep their cations from mixing, on the learned potential NEP89, and then annealed on the learned potential PET-MAD, while a restraint kept the layers from polarising along the normal. This one was chosen from 8 that r²SCAN relaxed, by their energies, gaps, built-in fields and odd coordinations. r²SCAN aged it by keeping whichever of 644 local disturbances lowered it, and relaxed its atoms and its period at a fixed area. The disorder of so small a cell leaves a built-in field of about 0.6 V/nm in the amorphous SiO₂, in r²SCAN. It is one model of many possible local structures.", "method": "Plane-wave PAW DFT in our DFT code, with waves that fade out about a cutoff of 510 eV and end at 561, the one k-point (¼, ¼, ¼) and 0.01 eV of Gaussian smearing. The meta-GGA r²SCAN and the screened hybrid HSE06 each relaxed all the atoms, at a fixed lattice. The learned potential PET-MAD, which knows no charge, relaxed 42 starts of the bare defect and 80 with the passivant, and proposed their forms. Rough neutral single points, and then the relaxed states' orbitals, suggested which charges could be stable with the Fermi level between about -0.4 and 4.2 eV on HSE06's scale below. No charge past ±4 was tried, nor past ±2 in a cell that differs from the clean one only by an O atom or an added H. r²SCAN relaxed the likeliest forms, and any that were built by rule, with the charge +4, +3, +2, +1, 0 or −1 when bare and +1 or 0 with the passivant. In each charge that the bare defect or the passivated one held, it also relaxed any new form among the lowest two that another learned potential found from those forms and 32 or more distortions. For the bare and the passivated defect that search had two rounds, whose starts and forms are counted together, repeats included. The second had more and other distortions, and handed up to twice as many forms to r²SCAN. HSE06 relaxed the lowest of them, and further starts. Each charge's lowest state was then solved again with a free spin and a search for lower electronic states. A charge counts only if it stays at the defect, and its periodic images are removed by this study's own solution of Komsa and Pasquarello's model for layered dielectrics. The single points are only of the charges that HSE06 holds. So small a cell can't show a shallow level. A layer's band edges are calculated apart, in the same functional on a k-mesh, and lined up by the potential at its inner atoms. They are the bulk material's, and lack a thin layer's confinement, though a monolayer's are those of the lone sheet. A crystal's have r²SCAN's shift from spin–orbit coupling, which nothing else has, and a glass's lie in the tails of its bands. No energy has vibrations or temperature.", "known_errors": "Against 10 measured activation energies of H₂'s reaction with dangling bonds and of the H's loss, with zero-point terms, HSE06 was 0.35 eV off on average (16% of their size). That missed our marks, but beat predicting no change between like cases. The others' mean misses were: HISS 0.36 eV (17%), r²SCAN 0.39 eV (18%). At the Si and Ge of a channel, its barriers counted from H₂ in the gas were on average 0.33 eV too low (21%), and its energies to free an H atom 0.48 eV too high (18%). Some of the measured barriers count from H₂ dissolved in the oxide, which could move that first error by 0.1 eV (6%) either way. Those are all in Si, SiGe, SiC or SiO₂, and no other material's, passivant's or step's energy was checked. r²SCAN's anharmonic X–H stretches were on average 2.6% from 12 measured ones, some of them on free surfaces. That failed our check, as it did no better between like cases than predicting no change. Against 10 measured levels of dangling bonds at Si and SiC under SiO₂, HSE06 was 0.58 eV off on average (28% of the gap). That failed our check, as it did no better between like cases than predicting no change. On Si its +1/0 levels were on average 0.31 eV too low (28%), and its 0/−1 levels 0.13 eV too high (12%). On SiC those of a C adatom over a second-layer C, which may not be the measured centre, were 2.01 eV too high (62%). Against 46 measured levels of main-group defects in bulk crystals, placed in the middle of such stacks' channels, HSE06 gave a value for 43, and was 0.13 eV off on average (7% of the gap). That missed our marks, but beat predicting no change between like cases. Against 24 measured levels of transition metals placed likewise, HSE06 was 0.18 eV off on average (13% of the gap). That passed our check. Against 9 measured levels in insulators, which are less surely assigned, HSE06 gave a value for 7, and was 0.54 eV off on average (8% of the insulator's calculated gap), mostly too low. That missed our marks, but beat predicting no change between like cases. Against 36 measured valence offsets at insulators, HSE06 was 0.73 eV off on average (36% of their size), mostly too low. That missed our marks, but beat predicting no change between like cases. HSE06's isotropic hyperfine couplings were a median of 22% from 9 measured ones. That missed our marks, but beat predicting no change between like cases. This stack's HSE06 barrier for holes from amorphous InGaZnO₄ into amorphous SiO₂, as a mean over its interfaces, is 0.81 eV (51%) under one laboratory's measurement. A 4×4 k-mesh moved r²SCAN's formation energies of seven defects by up to 0.03 eV (about 1%) in a stack on Si that is 12 Å wide, and a Si vacancy's by 0.18 eV (about 5%) in one of 11 Å. The search for forms had one round unless the method says two, and it can miss a lower one, above all in a glass. After one round, a harder search put some charge over 0.1 eV lower in r²SCAN in 18 of 70 random defects, by 0.55 eV on average (19% of those formation energies) and up to 1.3. After two, a third round did so in 8 of 50 others, by 0.47 eV on average (23% of those formation energies) and up to 1.0. A state with fewer than two unpaired electrons had our DFT code's light search for lower electronic states, and its standard one lowered none of 180 such states. In 139 defects, VASP's r²SCAN levels on the same structures differed by 0.02 eV on average (0.8% of the first layer's HSE06 gap). In 73 cases drawn at random, a wider search from another seed found a passivated form over 0.1 eV lower in r²SCAN for 21, by up to 3.44 eV (74% of its binding energy). In 69 cases, VASP's r²SCAN binding energy on the same structures differed by 0.03 eV on average (0.5%).", "notes": ["The lone interstitial: In HSE06's charge +1 it brings the new bonds Zn45–O140 and O225–H246.", "Bare: None of the other charges that were tried gave HSE06 a deep level in that range. This cell can't show a shallow level.", "With the passivant: Other charges were tried only in r²SCAN, which gave none that HSE06 took up. This cell can't show a shallow level."], "conventions": "Edges, levels and orbitals count from each functional's own valence edge of amorphous InGaZnO₄, where that layer comes nearest to the bare defect, though a lone interstitial inside that layer counts from the edge at its own place. A built-in field makes that edge vary with depth, which moves any energy that changes the charge. A binding energy is what it takes to remove the passivant, and a reaction energy is negative where passivation gives energy off. An energy at an edge or at mid-gap has the Fermi level there in amorphous InGaZnO₄, and each defect in its lowest held charge. Atoms keep their numbers in the clean stack, added ones follow those, and z runs across the layers. Each near atom is at its periodic image nearest the defect, so a bond may cross the cell's edge. An IAO charge is an atom's charge in our DFT code's intrinsic atomic orbitals.", "band_edges_eV": {"HSE06": {"amorphous InGaZnO₄": {"valence": 0.0, "conduction": 2.62}, "amorphous SiO₂": {"valence": -0.38, "conduction": 7.09}}, "HISS": {"amorphous InGaZnO₄": {"valence": 0.0, "conduction": 3.55}, "amorphous SiO₂": {"valence": -0.51, "conduction": 8.04}}, "TASK": {"amorphous InGaZnO₄": {"valence": 0.0, "conduction": 2.47}, "amorphous SiO₂": {"valence": -0.58, "conduction": 7.92}}, "r²SCAN": {"amorphous InGaZnO₄": {"valence": 0.0, "conduction": 1.51}, "amorphous SiO₂": {"valence": -0.39, "conduction": 5.97}}}, "binding_energy_eV": {"against a free H atom": {"at the valence edge": {"HSE06": 5.68, "HISS": 6.3, "r²SCAN": 4.71}, "at mid-gap": {"HSE06": 4.37, "HISS": 4.53, "r²SCAN": 3.96}, "at the conduction edge": {"HSE06": 3.06, "HISS": 2.75, "r²SCAN": 3.2}}, "against interstitial H, as found at one place 6.0 Å into the amorphous InGaZnO₄": {"at the valence edge, where HSE06 gives that the charge +1": {"HSE06": 0.17, "r²SCAN": 0.09}, "at mid-gap, where HSE06 gives that the charge +1": {"HSE06": 0.17, "r²SCAN": 0.09}, "at the conduction edge, where HSE06 gives that the charge +1": {"HSE06": 0.17, "r²SCAN": 0.09}}}, "reaction_energy_at_mid-gap_eV": {"exchanging atoms with H₂ molecules": {"HSE06": -2.1, "HISS": -2.26, "r²SCAN": -1.62}}, "effect on the gap of amorphous InGaZnO₄": {"bare, it is neutral across the gap; with the passivant, it has the charge +1 across the gap, as a fixed charge or an ionised donor": ["HSE06", "HISS", "r²SCAN"]}, "lowest_held_charges_as_the_Fermi_level_rises_through_that_gap": {"bare": {"HSE06": ["0"], "HISS": ["0"], "TASK": ["0"], "r²SCAN": ["0"]}, "passivated": {"HSE06": ["+1"], "HISS": ["+1"], "r²SCAN": ["+1"]}}, "charge_transition_levels_eV": {"bare": "No deep level was found.", "passivated": "No deep level was found."}, "agreement_of_the_functionals": {"spread_of_the_binding_energy_at_mid-gap": "0.57 eV, or 13% of HSE06's binding energy", "all_give_the_reaction_with_the_elements_one_sign": true, "all_give_one_effect_on_the_gap": true}, "bare_at_mid-gap_in_HSE06": [{"charge": "0", "net_spin_moment_mu_B": 0, "atoms": [{"atom": "Al246", "bonds_angstrom": {"O194": 1.827, "O65": 1.848, "O245": 1.88, "O241": 1.88, "O67": 1.916}, "iao_charge": 1.26}], "new_bonds_angstrom": {"O65–Al246": 1.85, "O67–Al246": 1.92, "O194–Al246": 1.83, "O241–Al246": 1.88, "O245–Al246": 1.88}, "largest_move_of_a_host_atom_angstrom": {"within 5 Å": 0.12, "beyond": 0.07}, "included_correction_for_periodic_images_eV": 0.0}], "passivated_in_HSE06": [{"charge": "+1", "net_spin_moment_mu_B": 0, "atoms": [{"atom": "Al246", "bonds_angstrom": {"O245": 1.831, "O194": 1.834, "O65": 1.842, "O241": 1.878, "O67": 1.93}, "iao_charge": 1.26}, {"atom": "H247", "bonds_angstrom": {"O176": 1.005}, "iao_charge": 0.38}, {"atom": "In25", "bonds_angstrom": {"O83": 2.044, "O202": 2.061, "O188": 2.115, "O123": 2.122, "O203": 2.146}, "iao_charge": 1.2, "iao_charge_in_the_clean_stack": 1.19}, {"atom": "O184", "bonds_angstrom": {"Si151": 1.64, "Zn52": 1.961, "In30": 2.165}, "bond_angles_degrees": [106.2, 124.3, 127.7], "iao_charge": -0.99, "iao_charge_in_the_clean_stack": -1.01}, {"atom": "In30", "bonds_angstrom": {"O107": 2.012, "O127": 2.069, "O184": 2.165, "O123": 2.241, "O202": 2.275, "O244": 2.498}, "iao_charge": 1.33, "iao_charge_in_the_clean_stack": 1.3}, {"atom": "O176", "bonds_angstrom": {"H247": 1.005, "Si147": 1.677, "Ga11": 2.141}, "bond_angles_degrees": [110.4, 119.7, 129.0], "iao_charge": -0.79, "iao_charge_in_the_clean_stack": -0.86}, {"atom": "Zn54", "bonds_angstrom": {"O62": 1.978, "O205": 2.016, "O224": 2.086, "O108": 2.171}, "bond_angles_degrees": [79.6, 102.9, 107.0, 111.8, 117.5, 136.2], "iao_charge": 1.52, "iao_charge_in_the_clean_stack": 1.52}, {"atom": "O61", "bonds_angstrom": {"Ga11": 1.807, "Ga14": 1.818, "Zn49": 2.289}, "bond_angles_degrees": [91.2, 129.0, 135.9], "iao_charge": -0.88, "iao_charge_in_the_clean_stack": -0.92}], "new_bonds_angstrom": {"In30–O184": 2.16, "In30–O244": 2.5, "Zn49–O61": 2.29, "Zn53–O123": 2.24, "Zn54–O108": 2.17, "O65–Al246": 1.84, "O67–Al246": 1.93, "O176–H247": 1.0, "O194–Al246": 1.83, "O241–Al246": 1.88, "O245–Al246": 1.83}, "broken_bonds_angstrom": {"In25–O184": 2.82, "In30–O176": 3.51, "Zn54–O61": 3.12}, "largest_move_of_a_host_atom_angstrom": {"within 5 Å": 1.15, "beyond": 0.63}, "included_correction_for_periodic_images_eV": 0.06, "near_atoms_angstrom": {"O194": [1.17, 0.47, 0.83], "Al246": [0.27, 1.7, -0.18], "H247": [-0.27, -1.7, 0.18], "O176": [-1.04, -1.57, -0.45], "O65": [-0.7, 1.0, -1.58], "O241": [-1.33, 1.73, 0.81], "Si149": [1.46, -0.76, 1.85], "O107": [0.76, -2.07, 1.25], "Ga11": [-0.7, -0.71, -2.38], "O67": [2.02, 1.93, -0.96], "Zn56": [3.0, 0.43, -0.17], "Si147": [-2.49, -1.86, 0.34], "In22": [-2.78, 1.38, -0.92], "O61": [0.73, -1.7, -2.86], "O135": [-2.18, -1.86, 1.92], "Si169": [-1.36, 2.18, 2.38], "O245": [0.44, 3.52, -0.06], "Ga14": [2.47, -1.82, -2.35], "O109": [-0.04, 3.07, 2.63], "In30": [1.35, -3.9, 0.66], "O123": [2.59, -3.16, -1.05], "O205": [-1.09, 0.08, -4.17], "Zn52": [2.43, 3.61, 0.06], "Zn49": [-0.62, -3.32, -3.74], "O202": [0.48, -5.03, -1.12], "O244": [3.51, -3.53, 1.85], "O127": [-0.15, -5.18, 1.28], "O188": [2.15, 4.12, -3.0], "Zn54": [-0.24, -0.89, -5.72], "O203": [1.09, -4.29, -3.8], "In25": [2.27, -4.96, -2.14], "O184": [2.77, 5.47, 0.58], "O224": [0.97, -2.58, -5.95], "Si151": [4.09, -5.03, 1.42], "O108": [-2.34, -1.09, -6.24], "O62": [0.68, 0.46, -6.83], "O83": [4.31, -5.15, -2.24]}}], "hydrogen's_vibrations_in_r²SCAN": {"charge": "+1", "stretches_with_only_that_bond's_atoms_moving_per_cm": [{"bond": "O176–H247", "length_angstrom": 1.01, "with_H": {"harmonic": 2825, "anharmonic_fundamental": 2353}, "with_D": {"harmonic": 2056, "anharmonic_fundamental": 1811}}], "harmonic_modes_of_its_H_with_all_other_atoms_held_per_cm": [959, 1200, 2745], "their_zero_point_energy_eV": {"H": 0.304, "D": 0.215}}, "higher_forms_with_the_passivant": {"charge +1": {"r²SCAN": [{"eV_higher": 0.63, "net_spin_moment_mu_B": 0, "new_bonds_angstrom": {"O65–Al246": 1.79, "O67–Al246": 1.84, "O194–Al246": 1.78, "O241–Al246": 1.83, "O245–H247": 1.01}}, {"eV_higher": 0.76, "net_spin_moment_mu_B": 0, "new_bonds_angstrom": {"O65–Al246": 1.81, "O67–Al246": 1.86, "O194–Al246": 1.79, "O241–Al246": 2.16, "O241–H247": 0.97, "O245–Al246": 1.82}, "broken_bonds_angstrom": {"In22–O241": 2.7}}, {"eV_higher": 1.12, "net_spin_moment_mu_B": 0, "new_bonds_angstrom": {"O65–Al246": 1.88, "O65–H247": 1.0, "O67–Al246": 1.92, "O194–Al246": 1.78, "O241–Al246": 1.9, "O245–Al246": 1.85}, "broken_bonds_angstrom": {"In22–O65": 2.55, "Zn50–O220": 3.26}}]}}, "charges_tried_and_not_held_with_the_passivant": {"r²SCAN": {"0": "an electron lay in the stack's own empty states, wholly or in part"}}, "run_times": ["r²SCAN relaxation in our DFT code, 60 runs (245 to 246 atoms): 71 to 1,063 s each on 16 vCPUs (AMD EPYC, Intel Xeon).", "search of the defect's forms with the learned potential PET-MAD, 6 runs (245 to 246 atoms): 118 to 681 s each on 16 vCPUs (AMD EPYC, Intel Xeon).", "r²SCAN single point with a search for lower states in our DFT code, 7 runs (245 to 246 atoms): 120 to 222 s each on 16 vCPUs (AMD EPYC, Intel Xeon).", "r²SCAN rough single points on the proposed forms in our DFT code, 14 runs (245 to 246 atoms): 35 to 266 s each on 16 vCPUs (AMD EPYC, Intel Xeon).", "relaxations with a learned potential, and not DFT, 10 runs (245 to 246 atoms): 7 to 17 s each on one shared H100.", "HSE06 relaxation in our DFT code, 8 runs (245 to 246 atoms): 16 to 69 s each on one H200.", "HSE06 single point with a search for lower states in our DFT code, 4 runs (245 to 246 atoms): 33 to 39 s each on one H200.", "HISS single point with a search for lower states in our DFT code, 3 runs (245 to 246 atoms): 50 to 61 s each on one H200.", "TASK single point with a search for lower states in our DFT code, 2 runs (245 atoms): 119 to 190 s each on 16 vCPUs (AMD EPYC, Intel Xeon).", "HSE06 relaxation in our DFT code (246 atoms): 603 s on 16 vCPUs (Intel Xeon).", "r²SCAN displacements of hydrogen in our DFT code (246 atoms): 549 s on 16 vCPUs (Intel Xeon).", "HSE06 relaxation in our DFT code (246 atoms): 61 s on one H100.", "HSE06 single point with a search for lower states in our DFT code (246 atoms): 37 s on one H100."]}